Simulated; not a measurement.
{"formula": "LaGeBO5", "space_group": "P3_1", "property": "point defect", "of": {"defect": "interstitial H"}, "method": {"name": "HSE06 supercell at one k-point, with the atoms held where r²SCAN left them after a search in PBEsol, and corrected for its size", "program": "VASP 6.6.1, with our DFT code for the band gap and the permittivities, and pydefect 0.10.1 for the correction", "known_error": "Hydrogen's levels were 0.09 eV from measured ones on average in eight semiconductors, though in wide gaps it came out deep where a shallow state is also seen."}, "notes": ["Charges from +1 to −3 were calculated, in a supercell of 72 atoms whose images lie 9.8 Å apart. There, at one mean-value k-point, away from Γ, VASP relaxed 17 defect structures with PBEsol, and then, with r²SCAN, the best at each charge that the defect held. A relaxation stops, often at its first step in the second functional, once it is predicted to gain under 4 meV more in the first or 8 meV in the second, and that gain is counted. One that runs out of steps may have up to 50 meV left. The size correction (after Kumagai and Oba) uses a static permittivity of 11.3 to 11.8 by axis.", "The study in r²SCAN has these doubts. A charge more negative than −1 would be unusual for this defect, and isn't counted. Its last electrons may be trapped on the host's atoms beside it. Whether a charge more negative than −1 is stable isn't known, since that turns on an energy that this method can't give. The hybrid ran only on its structures, so a level beside a charge of −3 isn't settled here either.", "Only its likeliest places were calculated, so a lower one may have been missed. Only the nearest neighbours are listed, so longer bonds may be left out.", "The remaining notes are on the crystal's structure and ground state.", "The gap in r²SCAN is typically 20 to 30% too narrow, by our tests."], "caution": "Some of these results are doubtful; see the notes after them.", "structure": {"cell": {"a": 7.016, "c": 6.866}, "sites": [["La", "3a", 0.0017, 0.412, 0], ["Ge", "3a", 0.4207, 0.006, 0.167], ["B", "3a", 0.0144, 0.8992, 0.9736], ["O", "3a", 0.0137, 0.0571, 0.11], ["O", "3a", 0.1394, 0.6126, 0.6728], ["O", "3a", 0.1549, 0.3479, 0.3452], ["O", "3a", 0.3266, 0.1419, 0.3257], ["O", "3a", 0.5478, 0.3897, 0.6564]], "relaxed_in": "r²SCAN", "starting_structure": "a measured one from the Crystallography Open Database"}, "values": {"host_band_gap_eV": 6.09, "stable_charges": [1, -1], "further_charges_may_be_stable": true, "transition_levels": [{"charges": "+1/-1", "above_valence_band_eV": 3.7, "below_conduction_band_eV": 2.39}]}, "ground_state": {"method": "r²SCAN", "program": "our DFT code", "energy_above_hull_meV_per_atom": 0, "magnetic_order": "none"}, "notes_on_the_results": {"notes": ["VASP then ran HSE06 on five of the defect's structures and on the perfect cell, with the atoms held. Those are the states that were stable in r²SCAN or might become so, and the hybrid hasn't tested any other charge. The valence-band top is the perfect cell's highest level, moved by r²SCAN's step from its k-point to the true top, and the gap of 6.1 eV is HSE06's by our DFT code.", "As the Fermi level rises through the gap, the defect's charge seems to go from +1 to −1, then −3. (+1/−1) lies 3.70 eV above the valence-band top and 2.39 eV below the conduction-band bottom. It takes more than one electron at once (negative U), and there the charge 0 lies 1.11 eV higher. (−1/−3) isn't settled, and came out 4.62 eV above the valence-band top and 1.48 eV below the conduction-band bottom. It takes more than one electron at once (negative U), and there the charge −2 lies 0.80 eV higher.", "Counting from the valence-band top, the study from r²SCAN's energies, in the same gap, has (+1/−1) at 3.49 eV; (−1/−3) at 4.52 eV. Not all of that study's levels are settled.", "At a charge of +1, it has 2 O at 1.11 to 1.34 Å. At a charge of −1, it has 1 Ge at 1.60 Å, and one O atom has moved 1.0 Å away from it. At a charge of −3, it has 1 Ge at 1.61 Å, and 3 O atoms have moved 0.8 to 1.1 Å off their sites.", "At a charge of −1 at least one starting structure didn't settle, or rearranged the whole cell, and is left out. Much of the conduction-band bottom lies on La, whose 4f levels r²SCAN misplaces, so the defect's levels are less sure than usual.", "HSE06 often makes so wide a gap too narrow, by a few tenths of an eV or, in the widest, by over 2 eV, so levels may lie further from one edge or both than is given, and one just inside the true gap may be missed."]}, "run_times": {"this_property": ["Our DFT code, r²SCAN single point (24 atoms, 4×4×4 k-mesh): 19 s on 4 vCPUs (Intel Xeon 6975P-C).", "Our DFT code, HSE06 single point with band energies (24 atoms, 18 k-points, bands at 2 k-points): 72 s on 16 vCPUs (AMD EPYC).", "Our DFT code, r²SCAN single point with band energies (24 atoms, 80 k-points, bands at 4 k-points): 22 s on 4 vCPUs (AMD EPYC).", "Our DFT code, r²SCAN DFPT Γ-point phonons, permittivity and Born charges with their ground state (24 atoms, 4×4×4 k-mesh, further k-points of its own for the field's response): 65 s on 16 vCPUs (AMD EPYC).", "pydefect, finite-size charge corrections, 24 runs: 2 to 3 s each on 4 vCPUs, summing to 55 s.", "Its runs, timed or not, include those on the perfect crystal, and the semilocal search for the defect's structures."]}}